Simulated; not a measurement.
{"formula": "Tb3ONSe2", "space_group": "C2/m", "property": "point defect", "of": {"defect": "F on O's site"}, "method": {"name": "DD-RSH-CAM supercell at one k-point, with the atoms held where r²SCAN left them after a search in PBEsol, and corrected for its size", "program": "VASP 6.6.1, with our DFT code for the band gap and the permittivities, and pydefect 0.10.1 for the correction", "known_error": "Seventeen donors' levels were 0.19 eV from measured ones on average, but the six deeper than 0.1 eV were 0.4 off and the worst 1.7."}, "notes": ["Charges from +1 to −1 were calculated, in a supercell of 56 atoms whose images lie 9.7 Å apart. There, at one mean-value k-point, away from Γ, VASP relaxed ten defect structures with PBEsol, and then, with r²SCAN, the best at each charge that the defect held. A relaxation stops, often at its first step in the second functional, once it is predicted to gain under 4 meV more in the first or 8 meV in the second, and that gain is counted. One that runs out of steps may have up to 50 meV left. The size correction (after Kumagai and Oba) uses a static permittivity of 13.0 to 16.6 by axis.", "VASP then ran DD-RSH-CAM on two of the defect's structures and on the perfect cell, with the atoms held. Those are the states that were stable in r²SCAN or might become so, and the hybrid hasn't tested any other charge. The valence-band top is the perfect cell's highest level, moved by r²SCAN's step from its k-point to the true top, and the gap of 3.3 eV is DD-RSH-CAM's by our DFT code. The 4f electrons of Tb are held in the core, so any band edge, level or trapping that they would bring is left out. DD-RSH-CAM's share of exact exchange falls from 100% at short range to 16% at long range, which is the inverse of the crystal's electronic permittivity, and is half way between at 0.4 Å.", "Only the nearest neighbours are listed, so longer bonds may be left out.", "The remaining notes are on the crystal's structure and ground state.", "Tb is calculated as trivalent, with its 4f electrons held in the core, so their moment and levels are left out. Its PAW file is pslibrary's, regenerated with an added f projector that was set by agreement with VASP.", "Tb's filled 4f level can really lie above the anions' bands, and narrow the gap greatly.", "The gap in r²SCAN is usually too narrow, unless a real 4f level lies inside it."], "caution": "Some of these results are doubtful; see the notes after them.", "structure": {"cell": {"a": 15.548, "b": 3.914, "c": 9.753, "beta": 98.17}, "sites": [["Tb", "4i", 0.0476, 0, 0.2586], ["Tb", "4i", 0.1943, 0, 0.675], ["Tb", "4i", 0.3926, 0, 0.0555], ["O", "4i", 0.4627, 0, 0.8623], ["N", "4i", 0.0952, 0, 0.811], ["Se", "4i", 0.2141, 0, 0.1497], ["Se", "4i", 0.3702, 0, 0.5289]], "relaxed_in": "r²SCAN", "starting_structure": "a calculated one from the Materials Project"}, "values": {"host_band_gap_eV": 3.29, "stable_charges": [1, 0], "transition_levels": [{"charges": "+1/0", "above_valence_band_eV": 3.23, "below_conduction_band_eV": 0.06, "kind": "shallow donor"}]}, "ground_state": {"method": "r²SCAN", "program": "our DFT code", "energy_above_hull_meV_per_atom": 2, "magnetic_order_without_4f_moments": "none"}, "notes_on_the_results": {"notes": ["As the Fermi level rises through the gap, the defect's charge goes from +1 to 0. (+1/0) is shallow: no deeper state of its electron was found, and a hydrogen-like model with a calculated band mass of 0.97 free-electron masses binds it by roughly 0.059 eV. No negative state was found to be stable in the gap.", "Counting from the valence-band top, the study from r²SCAN's energies, in HSE06's gap of 2.9 eV, has (+1/0) shallow, about 0.059 eV from the conduction-band bottom by a hydrogen-like model.", "At a charge of +1, it has 4 Tb at 2.42 Å, 1 O at 2.71 Å and 2 N at 2.91 Å, where O had 4 Tb at 2.28 to 2.31 Å, 1 O at 2.77 Å and 2 N at 2.94 Å.", "In DD-RSH-CAM some of the charge is in a band at a charge of 0, so that state is left out.", "At a charge of −1 the extra electrons spread widely from each of the search's usual starting structures that settled in PBEsol, whose conduction band lies too low. So four distorted starting structures were relaxed again at a k-point where that band lies 0.32 eV higher. None gave a settled structure with those electrons localised in the gap. A DX centre isn't ruled out.", "These further numbers aren't settled. A state at a charge of 0 isn't counted, since some of the charge is in a band. If it is counted, then by DD-RSH-CAM's own states, at +1 and 0, (+1/0) lies 0.25 eV below the conduction-band bottom. The energy of so spread an electron depends on the cell. At its one k-point, the perfect crystal's lowest empty level lies 0.17 eV above the conduction-band bottom, and the electron gains up to 0.28 eV by exchange with itself.", "A shallow level's depth isn't the hybrid's own, since the model takes its mass and permittivity from the study in r²SCAN. In our tests on nine oxides of Zn, Cd or main-group metals, DD-RSH-CAM's gap was always wider than the measured one, by 0.7 eV on average. So this gap may be too wide, and levels may lie nearer one edge or both than is given."]}, "run_times": {"this_property": ["Our DFT code, r²SCAN DFPT permittivity and Born charges with their ground state (14 atoms, 60 k-points, 768-point k-mesh for the field's response in a reduced basis): 12 min on 16 vCPUs (AMD EPYC).", "Our DFT code, RPA@r²SCAN dielectric matrix at one q-point with its ground state (14 atoms, 3 k-points, 1,225 empty bands, 150 eV screening cutoff): 38 s on 16 vCPUs (Intel Xeon).", "Our DFT code, DD-RSH-CAM single point (14 atoms, 36 k-points): 2.4 min on 16 vCPUs (Intel Xeon).", "Our DFT code, DD-RSH-CAM's screened stand-in single point with band energies (14 atoms, 36 k-points, bands at 2 k-points): 3.1 min on 16 vCPUs (Intel Xeon).", "Our DFT code, r²SCAN single point (14 atoms, 36 k-points): 11 s on 4 vCPUs (AMD EPYC).", "Our DFT code, HSE06 single point with band energies (14 atoms, 36 k-points, bands at 2 k-points): 2.6 min on 16 vCPUs (AMD EPYC).", "Our DFT code, r²SCAN single point with band energies (14 atoms, 81 k-points, bands at 4 k-points): 24 s on 4 vCPUs (AMD EPYC).", "Our DFT code, r²SCAN DFPT Γ-point phonons, permittivity and Born charges with their ground state (14 atoms, 60 k-points, 768-point k-mesh for the field's response in a reduced basis): 24 min on 16 vCPUs (AMD EPYC).", "pydefect, finite-size charge corrections, 10 runs: 2 to 3 s each on 4 vCPUs, summing to 22 s.", "Its runs, timed or not, include those on the perfect crystal, and the semilocal search for the defect's structures."]}}